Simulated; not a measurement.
{"formula": "CuNi(CN)4", "space_group": "Cmcm", "property": "phonon spectrum", "method": {"name": "harmonic phonons by finite displacements in r²SCAN+rVV10", "program": "The DFT code for the forces and phonopy 4.13 for the interpolation, with our own scripts for the force constants and sums", "known_error": "In our tests of r²SCAN on magnetic insulators, mostly with a U, the highest optical frequency at Γ, without any longitudinal shift, was typically 1% from the measured one and at worst 35% (17 crystals), and the entropy, which lacks the spins' part, up to 22% too low (4)."}, "notes": ["The force constants are from frozen waves at 8 distinct wavevectors, on a superlattice that is at least 11 Å across.", "Its magnetic state has less symmetry than its space group, as has any distortion that comes with it, which can split modes, and where it makes two kinds of one named point, the softer is listed.", "The LO–TO splitting is from Born charges and ε∞ found by perturbation theory with PBEsol+U, on the crystal as relaxed in PBEsol+U, with a U of 7 eV on Cu and 6.2 eV on Ni, so the longitudinal modes and the highest frequency are less sure than the rest.", "The sums over the modes are given whether or not the crystal survives to each temperature, and leave out anharmonicity, thermal expansion and the spins' part.", "An instability between the calculated wavevectors could be missed, as could a weak one to a uniform strain.", "The Debye temperature is that of a Debye spectrum with the same mean frequency, and can lie far from the usual one, which rests on the sound waves.", "The dispersion's lines are in the reciprocal axes of the conventional cell, and run from Γ up to the wave that doubles the primitive cell. A point with * is interpolated, which is least sure for the lowest branches, and can make a real mode imaginary. At ζ = 0 the longitudinal modes have their shift for that direction. The moments make some equivalent directions unlike. Each line is only one of those, and its indices don't say which.", "Wavevectors q are in the reciprocal axes of the conventional cell.", "The remaining notes are on the crystal's structure and ground state.", "Without a U, the gap in r²SCAN+rVV10 of a compound with moments on an open d shell can be several times too narrow.", "r²SCAN+rVV10 can choose the wrong magnetic order, or give one to a crystal that really has none."], "caution": "Some of these results are doubtful; see the notes after them.", "values": {"has_imaginary_modes": null, "highest_frequency_cm-1": 2267, "optical_frequencies_at_gamma_cm-1": [28, 30, 52, 63, 70, 72, 75, 89, 96, 103, 103, 130, 132, 214, 266, 271, 271, 277, 281, 288, 290, 291, 292, 301, 313, 314, 325, 326, 335, 341, 341, 407, 408, 458, 466, 468, 469, 475, 477, 509, 510, 514, 515, 567, 567, 588, 593, 605, 605, 2202, 2203, 2222, 2223, 2233, 2234, 2265, 2267], "frequencies_at_zone_boundary_cm-1": {"q = (0, 0, 1/2)": [18, 18, 22, 22, 61, 61, 68, 68, 70, 70, 98, 98, 115, 115, 143, 143, 255, 255, 272, 272, 279, 279, 289, 289, 292, 292, 314, 314, 319, 319, 326, 326, 341, 341, 408, 408, 462, 462, 468, 468, 476, 476, 510, 510, 515, 515, 567, 567, 591, 591, 605, 605, 2203, 2203, 2222, 2222, 2234, 2234, 2265, 2265], "q = (1/2, 1/2, 0)": [19, 26, 62, 65, 85, 101, 110, 112, 124, 127, 132, 143, 160, 162, 178, 179, 189, 189, 192, 198, 198, 222, 241, 241, 289, 294, 306, 319, 319, 326, 344, 345, 377, 377, 409, 411, 454, 455, 456, 465, 491, 493, 507, 507, 551, 552, 570, 571, 573, 574, 600, 600, 2202, 2206, 2226, 2227, 2235, 2244, 2262, 2265], "q = (1, 0, 0)": [31, 42, 45, 66, 66, 69, 70, 82, 88, 100, 103, 105, 131, 138, 139, 141, 214, 221, 223, 223, 225, 225, 227, 251, 301, 309, 309, 318, 323, 324, 327, 335, 404, 405, 415, 416, 452, 463, 487, 489, 493, 494, 499, 502, 506, 507, 569, 570, 582, 586, 597, 601, 2203, 2205, 2232, 2232, 2236, 2237, 2260, 2267], "q = (1, 0, 1/2)": [50, 50, 67, 67, 68, 68, 77, 77, 96, 96, 119, 119, 139, 139, 146, 146, 222, 222, 224, 224, 226, 226, 238, 238, 308, 308, 319, 319, 320, 320, 326, 326, 405, 405, 416, 416, 457, 457, 488, 488, 493, 493, 501, 501, 506, 506, 569, 569, 583, 583, 598, 598, 2203, 2203, 2232, 2232, 2234, 2234, 2262, 2262], "q = (1/2, 1/2, 1/2)": [56, 56, 60, 60, 102, 102, 112, 112, 130, 130, 150, 150, 162, 162, 179, 179, 189, 189, 198, 198, 213, 213, 241, 241, 290, 290, 316, 316, 320, 320, 346, 346, 377, 377, 410, 410, 456, 456, 458, 458, 492, 492, 507, 507, 551, 551, 572, 572, 572, 572, 600, 600, 2203, 2203, 2226, 2226, 2237, 2237, 2263, 2263]}, "dispersion_cm-1": {"(ζ, 0, 0)": {"ζ = 0": [0, 0, 0, 28, 30, 52, 63, 70, 72, 75, 89, 96, 103, 103, 130, 132, 214, 266, 271, 271, 277, 284, 288, 290, 292, 294, 301, 313, 314, 325, 326, 335, 341, 341, 407, 408, 458, 466, 467, 469, 475, 494, 509, 510, 514, 515, 567, 567, 588, 593, 605, 607, 2203, 2203, 2222, 2223, 2233, 2247, 2265, 2267], "ζ = 1/2*": [20, 42, 45, 45, 52, 72, 87, 96, 111, 114, 125, 126, 130, 136, 169, 170, 194, 205, 205, 235, 238, 240, 259, 260, 288, 293, 300, 313, 313, 333, 335, 339, 381, 382, 410, 411, 455, 465, 469, 474, 475, 477, 509, 511, 531, 531, 570, 577, 585, 590, 597, 598, 2203, 2204, 2224, 2224, 2237, 2247, 2262, 2266], "ζ = 1": [31, 42, 45, 66, 66, 69, 70, 82, 88, 100, 103, 105, 131, 138, 139, 141, 214, 221, 223, 223, 225, 225, 227, 251, 301, 309, 309, 318, 323, 324, 327, 335, 404, 405, 415, 416, 452, 463, 487, 489, 493, 494, 499, 502, 506, 507, 569, 570, 582, 586, 597, 601, 2203, 2205, 2232, 2232, 2236, 2237, 2260, 2267]}, "(0, ζ, 0)": {"ζ = 0": [0, 0, 0, 28, 30, 52, 63, 70, 72, 75, 89, 96, 103, 103, 130, 132, 214, 266, 271, 277, 279, 281, 288, 290, 291, 292, 301, 313, 314, 325, 326, 335, 341, 341, 407, 408, 458, 467, 469, 475, 477, 483, 509, 510, 514, 515, 567, 567, 589, 593, 605, 605, 2203, 2215, 2222, 2223, 2233, 2234, 2265, 2267], "ζ = 1/2*": [13, 38, 39, 47, 65, 75, 89, 95, 104, 110, 110, 113, 128, 144, 162, 163, 195, 196, 210, 233, 235, 237, 267, 267, 290, 291, 315, 318, 320, 325, 327, 338, 381, 381, 410, 412, 455, 465, 468, 471, 482, 484, 509, 511, 542, 544, 551, 555, 584, 589, 600, 603, 2202, 2209, 2228, 2231, 2232, 2236, 2263, 2267], "ζ = 1": [31, 42, 45, 66, 66, 69, 70, 82, 88, 100, 103, 105, 131, 138, 139, 141, 214, 221, 223, 223, 225, 225, 227, 251, 301, 309, 309, 318, 323, 324, 327, 335, 404, 405, 415, 416, 452, 463, 487, 489, 493, 494, 499, 502, 506, 507, 569, 570, 582, 586, 597, 601, 2203, 2205, 2232, 2232, 2236, 2237, 2260, 2267]}, "(0, 0, ζ)": {"ζ = 0": [0, 0, 0, 28, 30, 52, 65, 70, 72, 75, 89, 103, 103, 103, 130, 133, 236, 266, 271, 271, 277, 281, 288, 290, 291, 292, 301, 313, 314, 325, 326, 335, 341, 341, 407, 408, 459, 466, 467, 469, 475, 477, 509, 510, 514, 515, 567, 567, 588, 593, 605, 605, 2203, 2203, 2222, 2223, 2233, 2234, 2265, 2267], "ζ = 1/4*": [9, 12, 25, 28, 38, 59, 68, 70, 71, 72, 92, 102, 109, 110, 136, 139, 243, 263, 271, 272, 278, 280, 289, 290, 291, 292, 306, 313, 314, 326, 327, 330, 341, 341, 407, 408, 459, 466, 467, 469, 476, 477, 509, 510, 514, 515, 567, 567, 589, 592, 605, 605, 2202, 2203, 2222, 2222, 2233, 2234, 2265, 2266], "ζ = 1/2": [18, 18, 22, 22, 61, 61, 68, 68, 70, 70, 98, 98, 115, 115, 143, 143, 255, 255, 272, 272, 279, 279, 289, 289, 292, 292, 314, 314, 319, 319, 326, 326, 341, 341, 408, 408, 462, 462, 468, 468, 476, 476, 510, 510, 515, 515, 567, 567, 591, 591, 605, 605, 2203, 2203, 2222, 2222, 2234, 2234, 2265, 2265]}}, "density_of_states": {"bin_width_cm-1": 200, "percent_of_modes": [28, 28, 28, 2, 0, 0, 0, 0, 0, 0, 0, 13]}, "mean_frequency_cm-1": 564, "mean_frequency_by_element_cm-1": {"Cu": 203, "Ni": 264, "C": 716, "N": 576}, "debye_temperature_of_the_mean_frequency_K": 1081, "widest_gap_cm-1": 1595, "branch_groups": [{"branches": 36, "range_cm-1": [0, 416], "kinetic_energy_percent": {"N": 43, "C": 29, "Cu": 16, "Ni": 12}}, {"branches": 16, "range_cm-1": [452, 607], "kinetic_energy_percent": {"C": 56, "N": 30, "Ni": 11}}, {"branches": 2, "range_cm-1": [2202, 2215], "kinetic_energy_percent": {"C": 54, "N": 46}}, {"branches": 4, "range_cm-1": [2222, 2248], "kinetic_energy_percent": {"C": 55, "N": 45}}, {"branches": 2, "range_cm-1": [2260, 2267], "kinetic_energy_percent": {"C": 55, "N": 45}}], "zero_point_energy_meV_per_atom": 104.8, "vibrational_free_energy_meV_per_atom": {"50 K": 104, "100 K": 102, "200 K": 91, "298 K": 74, "600 K": -13, "1000 K": -179}, "vibrational_entropy_J_per_K_mol_atoms": {"50 K": 2.3, "100 K": 6.4, "200 K": 14.1, "298 K": 20.5, "600 K": 34.0, "1000 K": 45.2}, "isochoric_heat_capacity_J_per_K_mol_atoms": {"50 K": 3.9, "100 K": 8.1, "200 K": 14.4, "298 K": 17.5, "600 K": 20.9, "1000 K": 22.7}, "isochoric_specific_heat_at_298_K_J_per_g_K": 0.773, "mean_on_site_force_constant_N_per_m": {"Cu": 220, "Ni": 392, "C": 739, "N": 697}, "rms_displacement_along_one_axis_at_298_K_Å": null, "rms_displacement_along_one_axis_at_0_K_Å": null, "rms_displacement_by_axis_at_298_K_Å": null}, "measured": ["Measured: highest zone-centre phonon 2209 cm⁻¹ (powder, 295 K, Raman)."], "structure": {"cell": {"a": 9.813, "b": 9.863, "c": 5.981}, "sites": [["Cu", "4c", 0, 0.1126, 0.25], ["Ni", "4c", 0, 0.612, 0.25], ["C", "4c", 0, 0.4266, 0.25], ["C", "4c", 0, 0.7977, 0.25], ["C", "8g", 0.1867, 0.6124, 0.25], ["N", "4c", 0, 0.3091, 0.25], ["N", "4c", 0, 0.9154, 0.25], ["N", "8g", 0.1954, 0.1127, 0.25]], "relaxed_in": "r²SCAN+rVV10", "starting_structure": "a calculated one from the Materials Cloud three-dimensional crystals database, as copied in the data set Massive Atomic Diversity"}, "ground_state": {"method": "r²SCAN+rVV10", "program": "dft", "energy_above_hull_meV_per_atom": 406, "magnetic_order": "antiferromagnetic"}, "notes_on_the_results": {"notes": ["The mode of 18 cm⁻¹ at q = (0, 0, 1/2) is within the calculation's noise of zero, and so might be imaginary.", "The optical frequencies at Γ are without the shift of the longitudinal modes, which takes none above the highest.", "The zone's boundary is listed only where a wave doubles the cell. The softest mode there has 28% of its kinetic energy on Cu, 26% on Ni, 25% on N and 21% on C, and moves the atoms mostly along b.", "A mode at Γ or on the zone's boundary is too soft, beside the calculation's noise, to be sure of its frequency or that it's real, so the displacements are unsettled and may be far off, and the sums at 50 to 200 K are less sure than the rest.", "The forces are those of its calculated antiferromagnetic order at 0 K."]}, "run_times": {"this_property": ["r²SCAN+rVV10 single point, 161 runs (spin-polarised): from 41 s (40 atoms, 48 k-points) to 4.5 min (80 atoms, 24 k-points) on 16 vCPUs, summing to 4.7 h.", "PBEsol+U single point, 2 runs (40 atoms, 18 k-points, spin-polarised): 13 s each on 16 vCPUs (AMD EPYC).", "PBEsol+U search for the lowest filling of the orbitals (40 atoms, 9 k-points, spin-polarised, light settings): 23 s on 4 vCPUs (AMD EPYC).", "PBEsol+U relaxation, 3 runs (40 atoms, spin-polarised): from 17 s (18 k-points, 2 steps) to 61 s (18 k-points, 11 steps) on 16 vCPUs (AMD EPYC), summing to 2.0 min.", "PBEsol+U single point with band energies, 3 runs (40 atoms, 64 k-points, spin-polarised): from 64 s (bands at 44 k-points) to 71 s (bands at 58 k-points) on 16 vCPUs (AMD EPYC), summing to 3.4 min.", "PBEsol+U DFPT permittivity and Born charges with their ground state (40 atoms, 24 k-points, further k-points of its own for the field's response, spin-polarised): 2.3 min on 16 vCPUs (AMD EPYC).", "phonopy, phonon spectrum and thermal properties from given force constants (20 atoms): 6 s on 4 vCPUs (AMD EPYC).", "phonopy, phonon density of states from given force constants (20 atoms): 3 s on 4 vCPUs (AMD EPYC).", "phonopy, phonon dispersion from given force constants (20 atoms): 2 s on 4 vCPUs (AMD EPYC).", "Together these used 77 vCPU-hours."]}}